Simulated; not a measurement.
{"formula": "Cs2TeBr6", "space_group": "Fm-3m", "property": "relaxed structure and ground state", "method": {"name": "AM05", "program": "VASP 6.6.1", "in_general": "The crystal is relaxed with density functional theory in VASP, a plane-wave PAW code, using AM05, a GGA functional, with spin. DFT starts from a learned potential's guess (PET-MAD or PET-OMat) where that lies near the starting structure, and from the starting structure too where the guess goes far. A few collinear magnetic orders are tried wherever a moment survives, and the relaxation keeps the starting symmetry unless such an order lowers it. All this is at 0 K, for perfectly ordered crystals, without zero-point energy, spin–orbit coupling, a Hubbard U or long-range dispersion forces. VASP gives the energies, forces and stresses, and our own optimiser moves the atoms and the cell, with the stress corrected for the finite cutoff."}, "values": {"volume_Å3_per_atom": 39.41, "density_g_per_cm3": 4.09, "formation_energy_eV_per_atom": -1.088, "band_gap_eV": 2.19, "least_direct_gap_eV": 2.38, "magnetic_order": "none"}, "structure": {"cell": {"a": 11.236}, "sites": [["Cs", "8c", 0.25, 0.25, 0.25], ["Te", "4a", 0, 0, 0], ["Br", "24e", 0.2413, 0, 0]], "relaxed_in": "AM05", "starting_structure": "a measured one from the Crystallography Open Database", "before_relaxation": {"space_group": "Fm-3m", "cell": {"a": 10.873}, "sites": [["Cs", "8c", 0.25, 0.25, 0.25], ["Te", "4a", 0, 0, 0], ["Br", "24e", 0.2486, 0, 0]]}}, "measured": ["Measured at an unlisted temperature: a = 10.873 Å (Zeitschrift für Naturforschung B 42, 1273, 1987; COD 7222860). The relaxed volume is 10.3% larger. In the measured cell, the relaxed fractional coordinates put every atom within 0.08 Å of its measured place."], "notes_on_the_results": {"notes": ["Relaxed Cs₂TeBr₆: space group Fm-3m, 9 atoms in the primitive cell, 39.41 Å³ per atom, 4.09 g/cm³", "Neighbours: Cs has 12 Br at 3.97 Å [CsBr₁₂ cuboctahedron]. Te has 6 Br at 2.71 Å [TeBr₆ octahedron]. Br has 1 Te at 2.71 Å and 4 Cs at 3.97 Å.", "Formation energy: −1.088 eV per atom, from bcc Cs (space group Im-3m), trigonal Te (space group P3_121) and solid Br₂ (space group Cmce).", "Magnetism: no moments survive from a start with parallel spins.", "Band gap (AM05): 2.19 eV, indirect, from W to L. The least direct gap is 2.38 eV, at L."]}, "run_times": {"this_calculation": ["VASP, AM05 single point (9 atoms, 16 k-points, spin-polarised, light settings): 28 s on 16 vCPUs (Intel Xeon).", "The learned potential PET-OMat, finite-difference Hessian to precondition DFT's relaxation, 2 runs (9 atoms): 10 to 12 s each on 4 vCPUs (AMD EPYC).", "VASP, AM05 relaxation, 2 runs (9 atoms): 64 s (16 k-points, 4 steps) and 1.8 min (4×4×4 k-mesh, 3 steps) on 16 vCPUs.", "VASP, AM05 single point with band energies (9 atoms, 3×3×3 k-mesh, bands at 33 k-points): 53 s on 16 vCPUs (Intel Xeon).", "Together these used 69 vCPU-minutes."]}}